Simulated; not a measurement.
{"formula": "La2MnTiO6", "space_group": "P2_1/c", "property": "magnetic ordering temperature, exchange couplings and magnons", "method": {"name": "r²SCAN+U (U = 1.7 eV on Mn and 1.4 eV on Ti) fit to collinear orders' energies, with a classical Monte Carlo", "program": "The DFT code and UppASD 6.0.2", "known_error": "On oxides and fluorides with a U it was mostly too low, and came within a quarter of the measured ordering temperature for 7 of 9 in our first test but only 1 of 11 in a second, where it gave 0.1 to 2 times the measured one, and it was far too high for a ferromagnetic iodide."}, "notes": ["These values belong to the calculated collinear order, which may well not be the real one, and another order would have others.", "The couplings are from the energies of collinear orders, with the relaxed crystal held. 17 runs were made, in cells of up to 40 atoms. The k-meshes have 16 to 36 points.", "The model leaves out anisotropy, which can hold a collinear order against a small gain.", "The Curie–Weiss temperature is much rougher than an ordering temperature, and can have the wrong sign where couplings compete.", "A coupling's neighbours are the number of such pairs that an atom of its first site has, on average.", "With the same couplings, quantum spins S would have mean-field and Curie–Weiss temperatures (S + 1)/S times as large as these classical ones.", "With a U the couplings and magnons may still be too strong. Classical spins order too low, which can hide that in the temperature.", "The remaining notes are on the crystal's structure and ground state.", "In our tests on oxides of divalent Mn or Ni, the gap in r²SCAN with a U was mostly too narrow, by up to 1.8 eV.", "r²SCAN+U can choose the wrong magnetic order, or give one to a crystal that really has none."], "caution": "Some of these results are doubtful; see the notes after them.", "values": {"neel_temperature_K": null, "mean_field_temperature_K": null, "curie_weiss_temperature_K": -20, "model_keeps_the_order": false, "magnon_bandwidth_meV": null, "mean_spins_with_what_they_induce_μB": {"Mn": 5.0}, "chief_couplings": [{"pair": "Mn–Mn", "distance_Å": 5.61, "neighbours": 2, "spins": "opposed", "J_meV": -0.1}, {"pair": "Mn–Mn", "distance_Å": 5.65, "neighbours": 8, "spins": "half opposed", "J_meV": -0.24}, {"pair": "Mn–Mn", "distance_Å": 5.72, "neighbours": 2, "spins": "parallel", "J_meV": -0.36}, {"pair": "Mn–Mn", "distance_Å": 7.97, "neighbours": 2, "spins": "opposed", "J_meV": -0.4}, {"pair": "Mn–Mn", "distance_Å": 8.01, "neighbours": 2, "spins": "opposed", "J_meV": -0.76}]}, "structure": {"cell": {"a": 5.606, "b": 5.723, "c": 9.736, "beta": 125.04}, "sites": [["La", "4e", 0.259, 0.0447, 0.7492], ["Mn", "2a", 0, 0, 0], ["Ti", "2d", 0.5, 0, 0.5], ["O", "4e", 0.1718, 0.0281, 0.2621], ["O", "4e", 0.2644, 0.6944, 0.0457], ["O", "4e", 0.3576, 0.2181, 0.0502]], "relaxed_in": "r²SCAN+U (U = 1.7 eV on Mn and 1.4 eV on Ti)", "starting_structure": "a calculated one from the Materials Project"}, "ground_state": {"method": "r²SCAN+U", "program": "dft", "energy_above_hull_meV_per_atom": 0, "magnetic_order": "antiferromagnetic"}, "notes_on_the_results": {"notes": ["They are fitted to E = −Σ J e·e over pairs of unit vectors, so a positive J favours parallel spins. There are 6 couplings, out to 8.0 Å, which take in those of longer bonds. The fit misses the energies by 0.02 meV per spin, where those energies span 4.0 meV per spin. One of the orders lies 0.49 meV per spin below the calculated order.", "All of one atom's couplings add up to: Mn +1.83 meV. In such a sum each counts as positive where it favours this order. In the model, parallel spins lie 3.5 meV per spin above this order, with the structure held.", "Cooled in UppASD, the model ends in a spiral or canted state, 0.51 meV per spin below this order. That gain is 35.6% of the cooled state's energy. In that state the Mn–Mn pairs at 5.65 Å that are opposed in this order have a mean cosine of 0.00, and the Mn–Mn pairs at 5.72 Å that are parallel in this order have a mean cosine of −1.00.", "In a classical Monte Carlo (UppASD) the cooled state orders at 7.2 K, against 11 K in mean field. Since that state isn't the collinear order that was calculated, neither of its temperatures is given as a value."]}, "run_times": {"this_property": ["r²SCAN+U single point, 16 runs (spin-polarised): from 8 s (20 atoms, 36 k-points) to 32 s (40 atoms, 16 k-points) on 16 vCPUs (AMD EPYC), summing to 4.9 min.", "r²SCAN+U single point (20 atoms, 36 k-points, spin-polarised): 24 s on 4 vCPUs (AMD EPYC).", "UppASD, classical Heisenberg Monte Carlo temperature scan with the model's ground state (4 spins and 32 couplings per cell, supercells of some thousands of spins): 21 s on 16 vCPUs (Intel Xeon).", "Together these used 86 vCPU-minutes."]}}